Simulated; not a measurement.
{"material": "amorphous SiO₂/largely crystalline HfO₂ with an oxide layer of 75% B and 25% Ce", "family": "dipole layers between amorphous silica and largely crystalline hafnia", "design": {"dopant": "B", "codopant": "Ce", "share": 25}, "added_cations_1e14_per_cm2": {"B": 5.44, "Ce": 1.81}, "method": "Learned potentials made this structure. NEP89 quenched the two films, and PET-MAD relaxed them, and then, with every mass set to 25 u, melted the middle of the stack at 5000 K, held it at 3200 K for 4.5 ps, cooled it to 1400 K in 9 ps and then to 100 K, and relaxed it. r²SCAN at 500 eV (PAW, Γ point, dipole correction) then relaxed it for up to 12 steps, towards 0.12 eV/Å. Atoms tagged 0 stayed where the potentials put them, and those tagged 2 moved as one body. The undoped stacks' and crystalline oxides' values were calculated beforehand in the DFT code, with the same PAW files. A threshold shift is the vacuum step of a blank, which is the same stack with a layer of HfO₂, less this stack's.", "check_against_measurements": "This method missed its check: for six elements, differences between mean shifts were 0.32 V off, where 0.25 was allowed and predicting no change gives 0.44. That supports a large change's direction, and not its size. The other quantities are unchecked. No measured shift was compared for B. No measured shift was compared for Ce.", "limits": "There is no silicon channel, gate metal or fixed charge, and the layer was put at the interface by hand. The potentials have no explicit long-range electrostatics. PET-MAD's energies favour large dipoles more than r²SCAN's do, so it probably exaggerates differences between layers. The slab's free faces can set its gap. The melt's height is fixed by an assumed volume for each oxide, which the added thickness mostly repeats.", "note": "This is one small glass. Its step scatters from glass to glass by 0.6 to 1.2 V, depending on the layer, so only the mean of many is a prediction. A state's shares are as the DFT code divides it among the atoms, and another division would give other shares.", "zero_of_the_shifts": "The blank only adds HfO₂ to HfO₂, which should shift nothing, yet its vacuum step lies 0.26 ± 0.05 V from that of the stack with no layer, for an unknown cause. So the zero of these shifts is unsure by about that much, and those from the blank were mostly more negative than the measured ones.", "threshold_shift_of_all_cells_V": {"mean": -0.508, "standard_error": 0.073, "cells": 122, "mean_from_the_stack_with_no_layer": -0.241}, "r2SCAN": {"vacuum_step_hafnia_less_silica_eV": -1.116, "slab_gap_eV": 2.001, "highest_filled_state_shares": {"O": 0.93, "Si": 0.01, "Hf": 0.02, "Ce": 0.03, "B": 0.02}, "lowest_empty_state_shares": {"O": 0.03, "Si": 0.0, "Hf": 0.0, "Ce": 0.97, "B": 0.0}, "threshold_shift_V": 0.569, "largest_force_left_eV_per_angstrom": 0.374, "dopants": {"B": {"effective_coordination_number": 2.98, "oxygen_bond_angstrom": 1.37, "share_of_its_oxygens_on_Si": 0.65, "share_of_its_oxygens_on_Hf": 0.18}, "Ce": {"effective_coordination_number": 4.2, "oxygen_bond_angstrom": 2.178, "share_of_its_oxygens_on_Si": 0.25, "share_of_its_oxygens_on_Hf": 0.38}}, "Si_O_Si_bridges": 41, "oxygens_on_one_Si": 16, "O_O_bonds": 0}, "structure_from_the_learned_potentials": {"cell_angstrom": [10.5, 10.5, 29.0], "elements": "O O Si Si O O O O O Si O O O Si Si Si O O Si O Si O O Si O Si O Si O O O O O O O Si Si O Si O Si Si Si O O O Si Si O Si O O O O Si O O Si O O O O O O Si O O O O O Si O Hf O O O O Hf Hf Hf O O O O O Hf O Hf O Hf O O O O Hf Hf O O Hf O O O Hf Hf Hf O O O O Hf O O Hf O O Hf Hf O O O O O O O O Hf O Hf O O O O Hf O O O Hf Hf O Hf O O Hf O O O Ce B O O O Ce B B O O B B O O O O O O B", "tags": "010111000101001111101011001110110110000000100001010000011011101101010011221212221111212121112222121211121222112221121122122111121112122122211212111111111111111111111", "positions_angstrom": [[4.548, 9.423, 6.309], [9.804, 3.417, 9.424], [1.286, 8.733, 8.918], [0.634, 2.525, 9.752], [9.518, 3.359, 15.034], [3.624, 1.981, 10.886], [8.358, 1.677, 8.48], [8.595, 7.397, 7.773], [8.01, 4.345, 7.585], [7.274, 5.054, 13.475], [7.079, 8.586, 5.82], [4.782, 4.013, 9.762], [4.397, 6.359, 8.696], [4.321, 5.8, 7.2], [7.291, 8.096, 13.783], [3.7, 1.385, 12.377], [9.044, 8.567, 10.335], [8.569, 4.722, 12.344], [9.604, 5.646, 11.476], [0.946, 1.65, 8.462], [9.347, 7.358, 9.235], [2.76, 8.645, 8.231], [5.94, 1.515, 9.707], [6.545, 0.324, 13.172], [8.089, 6.135, 5.594], [7.242, 4.876, 6.24], [8.601, 8.811, 13.18], [4.566, 2.414, 9.668], [6.209, 9.256, 13.434], [6.336, 0.711, 5.338], [7.173, 6.676, 13.036], [2.579, 5.705, 10.408], [6.229, 2.314, 7.377], [7.389, 7.965, 15.387], [7.142, 3.249, 13.55], [0.662, 1.818, 6.851], [0.393, 9.435, 6.244], [3.767, 2.085, 8.311], [6.037, 2.273, 5.779], [2.039, 2.406, 6.275], [8.977, 3.139, 8.049], [6.831, 1.205, 8.378], [1.221, 0.059, 11.451], [0.237, 0.528, 5.945], [6.647, 10.227, 7.757], [4.456, 2.57, 5.639], [3.451, 2.866, 6.894], [9.545, 8.534, 11.931], [1.895, 8.942, 5.802], [4.164, 5.491, 10.072], [9.952, 2.892, 6.766], [6.951, 3.549, 5.268], [3.434, 4.455, 7.176], [9.718, 8.455, 5.65], [8.378, 7.651, 6.186], [3.276, 4.867, 12.96], [1.835, 3.586, 9.897], [3.227, 8.516, 6.657], [0.498, 1.523, 11.049], [1.4, 3.593, 13.727], [2.474, 0.323, 12.424], [3.613, 6.975, 6.329], [5.941, 3.157, 15.616], [0.924, 2.45, 17.835], [6.135, 9.835, 6.259], [8.938, 5.999, 10.023], [0.512, 7.299, 9.095], [10.086, 7.026, 12.157], [0.296, 9.447, 7.857], [5.799, 5.492, 6.634], [7.713, 7.679, 18.645], [1.597, 9.7, 10.153], [1.514, 0.164, 22.202], [5.349, 8.918, 21.723], [8.778, 4.412, 17.021], [0.146, 0.168, 23.675], [3.727, 5.582, 17.934], [9.351, 1.913, 23.303], [1.513, 7.164, 22.201], [9.351, 8.912, 23.305], [5.95, 4.537, 17.826], [6.343, 1.742, 18.18], [2.115, 0.488, 16.28], [7.957, 5.193, 14.962], [5.394, 7.167, 23.681], [7.629, 3.405, 18.281], [8.206, 0.163, 23.731], [5.147, 5.348, 19.555], [2.626, 1.914, 21.919], [10.353, 5.396, 19.642], [6.512, 3.694, 20.089], [3.444, 1.904, 18.254], [0.147, 7.167, 23.676], [8.206, 3.664, 23.73], [4.098, 8.912, 23.306], [6.763, 7.164, 22.208], [6.611, 7.154, 19.919], [0.099, 5.42, 21.718], [2.534, 0.015, 18.18], [7.874, 1.914, 21.919], [7.392, 6.737, 17.386], [9.221, 0.204, 19.963], [4.951, 1.894, 19.631], [1.514, 3.664, 22.202], [5.029, 8.885, 19.627], [8.205, 7.163, 23.732], [5.394, 0.166, 23.68], [7.875, 5.415, 21.918], [3.965, 7.112, 19.931], [10.339, 1.977, 19.504], [7.877, 8.913, 21.919], [5.395, 3.666, 23.682], [4.098, 5.413, 23.308], [5.534, 6.551, 15.892], [1.203, 3.666, 20.077], [4.099, 1.913, 23.308], [7.702, 0.178, 18.604], [6.454, 0.165, 20.168], [0.099, 8.918, 21.719], [5.348, 5.419, 21.724], [1.173, 7.194, 20.116], [0.146, 3.665, 23.674], [2.953, 3.665, 23.73], [3.681, 8.806, 18.016], [6.728, 1.166, 14.591], [2.484, 3.756, 18.304], [9.098, 6.999, 19.467], [6.763, 0.163, 22.208], [3.962, 0.084, 19.81], [9.163, 3.756, 19.636], [3.932, 3.771, 19.828], [2.954, 0.164, 23.73], [2.482, 7.173, 18.517], [0.099, 1.919, 21.717], [2.627, 8.914, 21.915], [1.211, 0.248, 19.822], [9.35, 5.414, 23.304], [6.762, 3.664, 22.208], [5.347, 1.919, 21.724], [4.836, 4.714, 16.164], [1.178, 5.516, 18.154], [2.953, 7.164, 23.729], [10.359, 8.954, 19.578], [2.626, 5.414, 21.917], [0.141, 9.673, 12.193], [1.18, 8.788, 18.094], [9.254, 2.229, 13.069], [8.778, 4.325, 15.668], [10.486, 1.115, 14.127], [8.813, 8.947, 18.221], [5.152, 0.8, 12.529], [1.285, 2.2, 15.522], [2.684, 3.7, 13.398], [6.55, 2.539, 14.604], [2.976, 3.794, 16.264], [8.864, 1.746, 18.022], [1.626, 4.764, 10.559], [4.579, 5.25, 12.687], [7.829, 0.78, 12.299], [6.499, 8.955, 18.267], [3.483, 2.537, 13.502], [0.491, 4.83, 11.313], [4.891, 5.865, 11.487], [5.522, 4.994, 13.634], [6.755, 7.064, 16.202]]}, "structure_after_r2SCAN": {"cell_angstrom": [10.5, 10.5, 29.0], "elements": "O O Si Si O O O O O Si O O O Si Si Si O O Si O Si O O Si O Si O Si O O O O O O O Si Si O Si O Si Si Si O O O Si Si O Si O O O O Si O O Si O O O O O O Si O O O O O Si O Hf O O O O Hf Hf Hf O O O O O Hf O Hf O Hf O O O O Hf Hf O O Hf O O O Hf Hf Hf O O O O Hf O O Hf O O Hf Hf O O O O O O O O Hf O Hf O O O O Hf O O O Hf Hf O Hf O O Hf O O O Ce B O O O Ce B B O O B B O O O O O O B", "tags": "010111000101001111101011001110110110000000100001010000011011101101010011221212221111212121112222121211121222112221121122122111121112122122211212111111111111111111111", "positions_angstrom": [[4.548, 9.423, 6.309], [9.815, 3.42, 9.416], [1.286, 8.733, 8.918], [0.607, 2.487, 9.777], [9.676, 3.535, 15.323], [3.645, 1.809, 10.852], [8.358, 1.677, 8.48], [8.595, 7.397, 7.773], [8.01, 4.345, 7.585], [7.318, 5.129, 13.614], [7.079, 8.586, 5.82], [4.708, 3.994, 9.833], [4.397, 6.359, 8.696], [4.321, 5.8, 7.2], [7.338, 8.18, 14.026], [3.72, 1.275, 12.363], [9.031, 8.566, 10.328], [8.522, 4.764, 12.426], [9.568, 5.656, 11.53], [0.946, 1.65, 8.462], [9.347, 7.347, 9.242], [2.76, 8.645, 8.231], [5.964, 1.544, 9.708], [6.357, 0.399, 13.575], [8.089, 6.135, 5.594], [7.242, 4.876, 6.24], [8.45, 8.886, 13.102], [4.556, 2.39, 9.68], [6.217, 9.352, 14.041], [6.336, 0.711, 5.338], [7.138, 6.772, 13.296], [2.521, 5.685, 10.381], [6.229, 2.314, 7.377], [7.701, 7.988, 15.6], [7.263, 3.295, 13.964], [0.662, 1.818, 6.851], [0.393, 9.435, 6.244], [3.767, 2.085, 8.311], [6.037, 2.273, 5.779], [2.039, 2.406, 6.275], [8.977, 3.139, 8.049], [6.831, 1.205, 8.378], [1.163, 0.041, 11.479], [0.237, 0.528, 5.945], [6.647, 10.227, 7.757], [4.456, 2.57, 5.639], [3.451, 2.866, 6.894], [9.469, 8.549, 11.94], [1.895, 8.942, 5.802], [4.117, 5.505, 10.06], [9.952, 2.892, 6.766], [6.951, 3.549, 5.268], [3.434, 4.455, 7.176], [9.718, 8.455, 5.65], [8.378, 7.651, 6.186], [3.384, 4.83, 12.877], [1.812, 3.516, 10.05], [3.227, 8.516, 6.657], [0.419, 1.48, 11.058], [1.653, 3.608, 13.97], [2.407, 0.319, 12.455], [3.613, 6.975, 6.329], [5.751, 3.526, 15.804], [0.964, 2.735, 18.282], [6.135, 9.835, 6.259], [8.944, 5.994, 10.052], [0.512, 7.299, 9.095], [10.008, 7.048, 12.214], [0.296, 9.447, 7.857], [5.799, 5.492, 6.634], [7.716, 8.025, 19.013], [1.554, 9.674, 10.183], [1.513, 0.539, 22.628], [5.347, 9.293, 22.149], [8.66, 4.574, 17.196], [0.144, 0.543, 24.101], [3.759, 5.979, 18.334], [9.35, 2.289, 23.728], [1.512, 7.539, 22.627], [9.35, 9.288, 23.731], [5.946, 4.842, 18.244], [6.374, 2.102, 18.588], [2.178, 0.832, 16.692], [8.085, 5.317, 15.058], [5.393, 7.542, 24.107], [7.663, 3.746, 18.66], [8.204, 0.539, 24.156], [5.155, 5.709, 19.985], [2.624, 2.289, 22.344], [10.385, 5.78, 20.083], [6.515, 4.056, 20.507], [3.499, 2.282, 18.671], [0.145, 7.542, 24.101], [8.204, 4.04, 24.155], [4.097, 9.288, 23.732], [6.761, 7.539, 22.633], [6.619, 7.499, 20.304], [0.097, 5.795, 22.144], [2.55, 0.404, 18.608], [7.872, 2.29, 22.345], [7.436, 7.063, 17.751], [9.226, 0.551, 20.4], [4.981, 2.28, 20.05], [1.512, 4.039, 22.627], [5.039, 9.257, 20.037], [8.204, 7.538, 24.158], [5.393, 0.541, 24.106], [7.873, 5.79, 22.344], [3.966, 7.484, 20.358], [10.359, 2.336, 19.936], [7.875, 9.289, 22.345], [5.393, 4.041, 24.107], [4.096, 5.789, 23.733], [5.746, 6.68, 16.092], [1.197, 4.03, 20.502], [4.097, 2.288, 23.734], [7.724, 0.524, 19.042], [6.457, 0.526, 20.582], [0.098, 9.294, 22.144], [5.346, 5.794, 22.15], [1.178, 7.568, 20.538], [0.144, 4.041, 24.099], [2.952, 4.04, 24.155], [3.697, 9.186, 18.442], [6.113, 1.402, 14.855], [2.469, 4.097, 18.728], [9.101, 7.346, 19.854], [6.762, 0.538, 22.634], [3.977, 0.463, 20.228], [9.184, 4.166, 19.969], [3.924, 4.155, 20.247], [2.952, 0.539, 24.156], [2.5, 7.552, 18.939], [0.097, 2.294, 22.142], [2.626, 9.29, 22.341], [1.219, 0.624, 20.262], [9.349, 5.789, 23.729], [6.761, 4.04, 22.633], [5.346, 2.295, 22.149], [4.806, 5.025, 16.649], [1.199, 5.879, 18.588], [2.951, 7.539, 24.154], [10.366, 9.313, 20.0], [2.624, 5.79, 22.343], [0.073, 9.678, 12.24], [1.196, 9.174, 18.538], [9.291, 2.297, 13.368], [8.818, 4.476, 15.852], [10.566, 1.276, 14.419], [8.829, 9.3, 18.632], [5.107, 0.53, 12.551], [1.29, 2.502, 15.885], [2.871, 3.671, 13.424], [6.335, 2.748, 14.867], [2.918, 4.134, 16.701], [8.893, 2.083, 18.465], [1.592, 4.735, 10.632], [4.665, 5.257, 12.56], [7.756, 0.89, 12.918], [6.512, 9.296, 18.665], [3.653, 2.514, 13.396], [0.46, 4.835, 11.401], [4.872, 6.0, 11.404], [5.662, 4.9, 13.38], [6.956, 7.228, 16.46]]}, "run_times": ["melt and quench of 2 cells with the learned potential PET-MAD, 64 runs (165 atoms): 2,127 to 4,550 s each on 4 vCPUs (AMD EPYC, Intel Xeon).", "r²SCAN relaxation, 126 runs (165 atoms): 375 to 9,217 s each on 16 vCPUs (AMD EPYC, Intel Xeon).", "HSE06 single point, 3 runs (165 atoms): 893 to 955 s each on 16 vCPUs (Intel Xeon).", "r²SCAN relaxation, with no result as it passed its time limit: 21,604 s on 16 vCPUs (Intel Xeon)."]}